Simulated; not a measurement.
{"formula": "Co5Ni3", "space_group": "Cmmm", "property": "magnetic ground state among collinear orders", "method": {"name": "r²SCAN", "program": "dft", "known_error": "On metals of V to Ni other than oxides and halides in our tests, it told rightly whether a magnet has a net moment or is an antiferromagnet in 82 of 96, made strong magnets' net moments 14% too large on average, and gave moments to 13 of 22 that have no magnetic order. Its competing phases and elements may have used one too. Put on one zero, their energies agreed within 0.13 meV per atom in nine of ten, but about one magnetic run in fifty ended in another state."}, "notes": ["The moments are spins alone, and a site's is that within a sphere whose radius is about 0.4 of its atom's shortest bond.", "A label such as Co1 counts that element's sites, in the structure's order.", "Moments that are too large can reverse the polarisation's sign, as they do in iron.", "r²SCAN puts the magnetic metals Cr, Fe and Co too low in energy beside many of their compounds, so one that has been made can seem unstable, most of all where that element is among its competing phases.", "In our tests r²SCAN made most magnetic metals' net moments too large, a few by over half. A weak moment can be several times too large, and even a large one may not be real."], "caution": "Some of these results are doubtful; see the notes after them.", "values": {"magnetic_order": "ferromagnetic", "kind_of_order_is_decided_in_this_method": true, "net_moment_μB_per_formula_unit": 11.34, "magnetisation_T": 1.55, "site_moments_μB": {"Co1": 1.92, "Co2": 2.0, "Co3": 2.01, "Ni1": 0.79, "Ni2": 0.72}, "spin_polarisation_at_fermi_level_percent": -69, "list_of_orders": [{"order": "parallel spins", "energy_meV_per_magnetic_atom": 0}, {"order": "spins opposed in none of the Ni1–Ni2 pairs at 2.43 Å, none of the Co2–Co3 pairs at 2.45 Å and all of the Co1–Co2 pairs at 2.47 Å", "energy_meV_per_magnetic_atom": 120}, {"order": "spins opposed in none of the Co2–Co3 pairs at 2.45 Å and half of the Co1–Co2 pairs at 2.47 Å (0.2 μB on only 1/3 of the Ni)", "energy_meV_per_magnetic_atom": 147}]}, "structure": {"cell": {"a": 6.932, "b": 7.09, "c": 3.466}, "sites": [["Co", "2a", 0, 0, 0], ["Co", "4e", 0.25, 0.25, 0], ["Co", "4j", 0, 0.2476, 0.5], ["Ni", "2b", 0.5, 0, 0], ["Ni", "4h", 0.2541, 0, 0.5]], "relaxed_in": "r²SCAN", "starting_structure": "a calculated one from the Alexandria database"}, "ground_state": {"method": "r²SCAN", "program": "dft", "energy_above_hull_meV_per_atom": 20}, "notes_on_the_results": {"notes": ["By their coarse meshes of k-points, the list's energies can be several meV off.", "The polarisation is averaged over about 0.1 eV, and is negative since it favours the minority spin.", "This is the lowest state found from 40 collinear starts. The list's distances and energies, per Co or Ni atom, are from rougher runs with fewer k-points, on the structure relaxed from parallel spins. The list leaves out further states, from +176 up."]}}